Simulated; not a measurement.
{"formula": "BaZrS3", "space_group": "Pnma", "property": "Bader charges", "method": {"name": "r²SCAN+rVV10, with Bader's analysis of the density", "program": "our DFT code", "known_error": "In our tests on over 100 crystals, our DFT code's and VASP's mean charges of an element differed by 0.01 e in the median, and by about 0.3 e at most, in perchlorates, where our DFT code's match a calculation with all the electrons."}, "notes": ["A Bader charge is not an oxidation state: in a salt it's usually smaller, and in an alloy it also counts how the atoms share the space.", "Our own script averages the atoms' charges, and gives any maximum of the density on a bond between two like atoms of a non-metal or metalloid to those atoms.", "The remaining notes are on the crystal's structure and ground state.", "The gap in r²SCAN+rVV10 is typically 20 to 30% too narrow, by our tests."], "values": {"mean_charges_e": {"Ba": 1.53, "Zr": 2.21, "S": -1.25}, "mean_basin_volumes_Å3": {"Ba": 26.3, "Zr": 12.3, "S": 28.6}}, "structure": {"cell": {"a": 7.098, "b": 9.993, "c": 7.012}, "sites": [["Ba", "4c", 0.0464, 0.25, 0.4902], ["Zr", "4a", 0, 0, 0], ["S", "4c", 0.4951, 0.25, 0.5629], ["S", "8d", 0.2108, 0.5328, 0.7108]], "relaxed_in": "r²SCAN+rVV10", "starting_structure": "a calculated one from the Materials Project"}, "ground_state": {"method": "r²SCAN+rVV10", "program": "our DFT code", "energy_above_hull_meV_per_atom": 0, "magnetic_order": "none"}, "run_times": {"this_property": ["Our DFT code, r²SCAN+rVV10 single point with Bader charges (20 atoms, 90 k-points): 39 s on 16 vCPUs (AMD EPYC)."]}}